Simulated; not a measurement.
{"formula": "La3Pt4Ge4", "space_group": "Immm", "property": "optical response and colour of a metal", "method": {"name": "r²SCAN", "program": "dft", "known_error": "In our tests on 21 metals, its reflectance near 633 nm missed the measured one by 4 percentage points in the median, but by 19 to 28 in copper, TiN and AuAl₂, and in an earlier test by 38 in VN."}, "notes": ["The spectrum is that of independent particles, without local fields or spin–orbit coupling. The free electrons' damping isn't calculated, but taken as 0.1 eV. The transitions between bands are smeared by 0.1 eV, and their lifetimes, which would smooth peaks and dips, are left out.", "A reflectance is a flat surface's at normal incidence, and the colour is that of its mirror reflection in daylight. They and ε are means over polarisations. The film is free-standing and has that mean ε, and the sunlight is AM1.5G. The sphere is far smaller than the wavelength, and a value for a range is a mean over photon energy. The dip is the lowest clear local minimum from 390 to 750 nm, and its place is only rough.", "r²SCAN misplaces the f levels of La, so the transitions from or to them are unreliable.", "The lowest plasmon is taken as the first energy at which ε₁ rises through zero with an ε₂ under 2, or under 5 if that zero is sharp. The strongest peak of energy loss can lie far higher. Over 8 eV ε₁ often grazes zero, so the plasmon can be many eV wide, and another zero could have counted. Its energy hasn't been tested against measurement."], "structure": {"cell": {"a": 4.301, "b": 4.371, "c": 25.036}, "sites": [["La", "2a", 0, 0, 0], ["La", "4j", 0.5, 0, 0.3525], ["Pt", "4i", 0, 0, 0.247], ["Pt", "4j", 0.5, 0, 0.0972], ["Ge", "4i", 0, 0, 0.4496], ["Ge", "4j", 0.5, 0, 0.1963]], "relaxed_in": "r²SCAN", "starting_structure": "a calculated one from the Open Quantum Materials Database"}, "values": {"unscreened_plasma_energy_of_free_electrons_eV": 3.55, "least_unscreened_plasma_energy_over_polarisations_eV": 3.1, "polarisation_of_plasmon_and_onset": "along a", "lowest_plasmon_eV": 13.02, "interband_onset_eV": null, "reflectance_percent": {"450 nm": 38, "550 nm": 37, "633 nm": 44, "650 nm": 45}, "permittivity_at_633_nm": {"ε1": 0.61, "ε2": 12}, "dip_in_reflectance": {"wavelength_nm": 520, "reflectance_percent": 36}, "interband_ε2": {"0.5 eV": 54, "0.75 eV": 35, "1 eV": 23, "1.25 eV": 18, "1.5 eV": 14, "2 eV": 11, "3 eV": 10, "5 eV": 9.0}, "colour_CIELAB": {"L*": 68, "a*": 5, "b*": 1, "C*": 6}, "sunlight_absorbed_by_an_opaque_piece_percent": 50, "daylight_through_a_10_nm_film_percent": 42, "width_of_hyperbolic_range_eV": 0.0, "absorption_of_a_small_sphere_in_water_um2_per_um3": {"400 to 700 nm": 17, "700 to 1350 nm": 8.8}, "mean_interband_ε2_from_800_to_2500_nm": 27}, "ground_state": {"method": "r²SCAN", "program": "dft", "energy_above_hull_meV_per_atom": 28, "magnetic_order": "none"}, "notes_on_the_results": {"notes": ["The free electrons' plasma energy is 3.55 eV (4.0 along a, 3.5 along b and 3.1 along c). The plasmon is given for light polarised along a, where the crystal conducts best. That polarisation's ε₁ first rises through zero at 1.56 eV, but with an ε₂ of 8.0 that is too damped to count as a plasmon. The lowest zero that is sharp, or has little loss, is the plasmon at 13.02 eV.", "Up to 8 eV, the mean ε₂ of the transitions between bands has a local peak of 12 at 3.6 eV. For light polarised along a, the ε₂ of the transitions between bands is already over 1 at 0.3 eV, the lowest energy that is looked at, so no onset is given. A clear window, in which it stays under 1 just above the plasmon, is looked for only where the plasmon lies under 5 eV.", "At 633 nm, by axis, ε is 2.9 + 9.1i along a, 2.1 + 13i along b and −3.1 + 12i along c. Depending on the polarisation, it reflects 36% along a, 44% along b and 51% along c, a contrast of 16 points by the unrounded values.", "The absorption of a small sphere of it in water has no strong, clear peak between 0.5 and 5 eV, but rises to 45 μm² per μm³ by 5 eV. The sphere's plasmon needs ε₁ near −3.5 and a small ε₂.", "From 1.56 eV to 2.33 eV, ε₁ is negative for one polarisation and positive for another, and that is the widest of several such stretches. But to count as hyperbolic it has to be larger in size than ε₂ in both, and no such range is 0.05 eV wide. Within that stretch it comes nearest at 1.71 eV, where ε is 3.3 + 8.1i along a, 1.9 + 13i along b and −6.0 + 15i along c."]}, "run_times": {"this_property": ["r²SCAN single point with independent-particle optics (11 atoms, 240 k-points, 207 bands, k·p interpolation between the k-points): 3.8 min on 4 vCPUs (AMD EPYC)."]}}